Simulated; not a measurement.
{"formula": "K2TlGeBr5", "space_group": "Cmc2_1", "property": "electric field gradients and quadrupole couplings", "method": {"name": "r²SCAN+rVV10", "program": "dft", "known_error": "In our tests on 74 crystals, 83 quadrupole couplings of various elements lay typically 10% from the measured ones, and within 25% four times in five, though small ones can be far off."}, "notes": ["The gradients are for atoms at rest. Vzz is the tensor's principal value of largest size. A coupling is the size of eQVzz/h, for the isotope's tabulated quadrupole moment Q (Stone, IAEA, INDC(NDS)-0833, 2021). A site's number counts its element's sites in the structure's order.", "Spin–orbit coupling is left out, which can move the gradients at and beside Tl. In our tests it moved some heavy elements' by next to nothing, and Bi's in Bi₂Se₃ by over half.", "We haven't compared a gradient at Tl with measurement, so the known error doesn't cover it.", "The remaining notes are on the crystal's structure and ground state.", "Without spin–orbit coupling, the gap in r²SCAN+rVV10 of a halide of Tl or Pb is typically about 10% too narrow."], "caution": "Some of these results are doubtful; see the notes after them.", "structure": {"cell": {"a": 5.309, "b": 18.611, "c": 11.788}, "sites": [["K", "4a", 0, 0.1024, 0], ["K", "4a", 0, 0.1503, 0.3618], ["Tl", "4a", 0, 0.2056, 0.6687], ["Ge", "4a", 0, 0.4763, 0.253], ["Br", "4a", 0, 0.0185, 0.7283], ["Br", "4a", 0, 0.276, 1.002], ["Br", "4a", 0, 0.3406, 0.3329], ["Br", "4a", 0, 0.3702, 0.6827], ["Br", "4a", 0, 0.4776, 0.9525]], "relaxed_in": "r²SCAN+rVV10", "starting_structure": "a calculated one from the Alexandria database"}, "values": {"sites": {"K1": {"Vzz_1e21_V_per_m2": 0.91, "asymmetry": 0.21, "isotope": "39K", "quadrupole_coupling_size_MHz": 1.33, "highest_NQR_line_MHz": 0.669}, "K2": {"Vzz_1e21_V_per_m2": 1.64, "asymmetry": 0.89, "isotope": "39K", "quadrupole_coupling_size_MHz": 2.39, "highest_NQR_line_MHz": 1.35}, "Tl": {"Vzz_1e21_V_per_m2": 8.48, "asymmetry": 0.23}, "Ge": {"Vzz_1e21_V_per_m2": -4.23, "asymmetry": 0.86, "isotope": "73Ge", "quadrupole_coupling_size_MHz": 20.1, "highest_NQR_line_MHz": 3.13}, "Br1": {"Vzz_1e21_V_per_m2": 24.3, "asymmetry": 0.05, "Vzz_axis": "along a (towards a neighbouring Ge)", "isotope": "79Br", "quadrupole_coupling_size_MHz": 182, "highest_NQR_line_MHz": 90.8}, "Br2": {"Vzz_1e21_V_per_m2": 6.8, "asymmetry": 0.76, "Vzz_axis": "along a", "isotope": "79Br", "quadrupole_coupling_size_MHz": 50.8, "highest_NQR_line_MHz": 27.8}, "Br3": {"Vzz_1e21_V_per_m2": 18.9, "asymmetry": 0.32, "Vzz_axis": "towards a neighbouring Ge", "isotope": "79Br", "quadrupole_coupling_size_MHz": 141, "highest_NQR_line_MHz": 71.8}, "Br4": {"Vzz_1e21_V_per_m2": 13.8, "asymmetry": 0.58, "Vzz_axis": "along its bonds to Ge and Tl", "isotope": "79Br", "quadrupole_coupling_size_MHz": 103, "highest_NQR_line_MHz": 54.2}, "Br5": {"Vzz_1e21_V_per_m2": 31.3, "asymmetry": 0.3, "Vzz_axis": "towards a neighbouring Ge", "isotope": "79Br", "quadrupole_coupling_size_MHz": 234, "highest_NQR_line_MHz": 119}}}, "ground_state": {"method": "r²SCAN+rVV10", "program": "dft", "energy_above_hull_meV_per_atom": 51, "magnetic_order": "none"}, "notes_on_the_results": {"notes": ["By Löwdin's projections, Br1's p orbital along the axis of Vzz holds 1.58 electrons, and the two across it 1.90 each on average; Br3's p orbital along the axis of Vzz holds 1.68 electrons, and the two across it 1.87 each on average; Br5's p orbital along the axis of Vzz holds 1.56 electrons, and the two across it 1.92 each on average. These counts move charge from anions to cations, so they compare only between sites with like neighbours, and to about 0.03 electron. In our tests such counts followed large changes of a gradient, but not always those of about 10%.", "Where the asymmetry is near 1, Vzz's sign and axis say little.", "The remaining notes are on the crystal's structure and ground state.", "The crystal's relaxation moved far from the starting structure."]}, "run_times": {"this_property": ["r²SCAN+rVV10 single point with electric field gradients (18 atoms, 80 k-points): 30 s on 16 vCPUs (Intel Xeon).", "r²SCAN+rVV10 single point (18 atoms, 80 k-points): 26 s on 16 vCPUs (Intel Xeon).", "Together these used 15 vCPU-minutes."]}}